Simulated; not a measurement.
{"formula": "CaZrAs", "space_group": "I4/mmm", "property": "Bader charges", "method": {"name": "r²SCAN, with Bader's analysis of the density", "program": "our DFT code", "known_error": "In our tests on over 100 crystals, our DFT code's and VASP's mean charges of an element differed by 0.01 e in the median, and by about 0.3 e at most, in perchlorates, where our DFT code's match a calculation with all the electrons."}, "notes": ["A Bader charge is not an oxidation state: in a salt it's usually smaller, and in an alloy it also counts how the atoms share the space.", "Our own script averages the atoms' charges, and gives any maximum of the density on a bond between two like atoms of a non-metal or metalloid to those atoms.", "Electrons between the atoms, as in an electride, count as an atom's unless the density has a maximum there."], "structure": {"cell": {"a": 4.168, "c": 16.059}, "sites": [["Ca", "4e", 0, 0, 0.1758], ["Zr", "4c", 0, 0.5, 0], ["As", "4e", 0, 0, 0.3717]], "relaxed_in": "r²SCAN", "starting_structure": "a calculated one from the Alexandria database"}, "values": {"mean_charges_e": {"Ca": 1.35, "Zr": 0.63, "As": -1.98}, "mean_basin_volumes_Å3": {"Ca": 14.8, "Zr": 19.8, "As": 35.2}}, "ground_state": {"method": "r²SCAN", "program": "our DFT code", "energy_above_hull_meV_per_atom": 113, "magnetic_order": "none"}, "run_times": {"this_property": ["Our DFT code, r²SCAN single point with Bader charges (6 atoms, 675 k-points): 21 s on 4 vCPUs (Intel Xeon)."]}}